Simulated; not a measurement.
{"formula": "Ru2MnSi", "space_group": "Fm-3m", "property": "shifts of the vibrations at Γ with pressure", "method": {"name": "harmonic modes at Γ, from force constants by displacements in r²SCAN, in cells with 2% less and more volume, with the shape and atoms relaxed, in the same magnetic order", "program": "The DFT code, with our own scripts for the modes and their slopes", "known_error": "In our only test on a metal, Sb, the slope was nearly twice the measured one, while in 14 insulators without moments, half of 62 measured slopes, all under 10 cm⁻¹ per GPa, were met within 0.4."}, "notes": ["A Grüneisen parameter is −d ln ν/d ln V, and a slope is that times the frequency over the bulk modulus, both at zero pressure and 0 K.", "In our tests on 20 non-magnetic metals in r²SCAN, 1.5 times the k-points along each axis changed the highest line's Grüneisen parameter by 3% or less in 18, and by 10 and 14% in the other two.", "The magnetic order lowers the symmetry, and so splits some lines. Their means are given.", "In our tests, two codes' Grüneisen parameters differed by up to 0.15 for lines above 170 cm⁻¹, and mostly by up to 0.4 for those from 90 to 150, and none under 90 was compared.", "The k-points can move a metal's low modes far: in our tests a denser mesh raised one by half in one metal, and made a large imaginary one real in another.", "The remaining notes are on the crystal's structure and ground state.", "r²SCAN can give a metal moments that are too large, or that the real one lacks, and can choose the wrong order."], "caution": "Some of these results are doubtful; see the notes after them.", "values": {"highest_mode_slope_cm-1_per_GPa": 2.6, "highest_mode_gruneisen_parameter": 2.19, "least_gruneisen_parameter_of_modes_from_50_cm-1": 1.9, "modes": [{"frequency_cm-1": 218, "symmetry": "T2g", "allowed_in": "Raman", "gruneisen_parameter": 2.21, "slope_cm-1_per_GPa": 1.9, "kinetic_energy_and_motion": "Ru 100%"}, {"frequency_cm-1": 282, "symmetry": "T1u", "allowed_in": "infrared", "gruneisen_parameter": 1.9, "slope_cm-1_per_GPa": 2.1, "kinetic_energy_and_motion": "Mn 69%, Ru 26%"}, {"frequency_cm-1": 306, "symmetry": "T1u", "allowed_in": "infrared", "gruneisen_parameter": 2.19, "slope_cm-1_per_GPa": 2.6, "kinetic_energy_and_motion": "Si 86%; stretches Ru–Si"}], "bulk_modulus_GPa": 257}, "structure": {"cell": {"a": 5.883}, "sites": [["Ru", "8c", 0.25, 0.25, 0.25], ["Mn", "4a", 0, 0, 0], ["Si", "4b", 0.5, 0.5, 0.5]], "relaxed_in": "r²SCAN", "starting_structure": "a calculated one from the Materials Cloud three-dimensional crystals database, as copied in the data set Massive Atomic Diversity"}, "ground_state": {"method": "r²SCAN", "program": "dft", "energy_above_hull_meV_per_atom": 0, "magnetic_order": "antiferromagnetic"}, "notes_on_the_results": {"notes": ["If it's really a metal, free electrons largely hide the infrared lines.", "A separate calculation of its harmonic spectrum, by frozen waves, found no imaginary mode at its own wavevectors.", "The remaining notes are on the crystal's structure and ground state.", "In its magnetic order, a distortion shifts atoms by up to 0.01 Å, which is averaged out in the structure that is given."]}, "run_times": {"this_property": ["r²SCAN relaxation in a fixed cell, 5 runs (8 atoms, 864 k-points, spin-polarised): from 9 s (1 step) to 12 s (3 steps) on 16 vCPUs (AMD EPYC), summing to 51 s.", "r²SCAN finite-difference Γ-point phonons with their ground state, 3 runs (8 atoms, 864 k-points, spin-polarised): 3.9 to 5.0 min each on 16 vCPUs (AMD EPYC), summing to 13 min.", "Together these used 3.7 vCPU-hours."]}}